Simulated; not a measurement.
{"formula": "Pb3VBr2Cl6", "space_group": "C2/m", "property": "effective masses", "method": {"name": "r²SCAN+U+rVV10 without spin–orbit coupling or phonons, as the bare bands' conductivity masses, averaged over each edge's carriers at 300 K", "program": "The DFT code and BoltzTraP2 26.3.1"}, "notes": ["A carrier's mass is the harmonic mean over directions.", "The distance to the next band is the least at one k-point, among the states within 0.1 eV of the edge.", "Spin–orbit coupling on its heavy atoms can change the masses markedly.", "The moments are held in their order, which a real crystal may have lost at 300 K. Another order, even of nearly the same energy, can halve or double a heavy mass.", "Values are capped at 50 mₑ. A heavier mass is only rough, and the interpolation's noise can make it far too light.", "These masses can depend strongly on the U, and with the same U two codes differed by a quarter in one of our tests. Real carriers in such a crystal may hop as small polarons, which are left out.", "The remaining notes are on the crystal's structure and ground state.", "In our tests on five chlorides and bromides, the gap in r²SCAN with a U was up to 1.5 eV too narrow.", "With spin–orbit coupling a gap in r²SCAN+U+rVV10 is usually too narrow, so it needn't be nearer the real one than the gap without.", "r²SCAN+U+rVV10 can choose the wrong magnetic order, or give one to a crystal that really has none."], "caution": "Some of these results are doubtful; see the notes after them.", "values": {"electron_mass_mₑ": 1.1, "electron_masses_by_direction_mₑ": {"at 16° from [10−1]": 0.78, "along b": 1.1, "at 27° from [101]": 1.9}, "electron_density_of_states_mass_mₑ": 1.1, "effective_density_of_conduction_states_at_300_K_per_cm3": 3.1e+19, "distance_to_the_next_conduction_band_of_its_spin_eV": 0.26, "hole_mass_mₑ": "over 50", "hole_masses_by_direction_mₑ": {"along b": 29, "at 18° from the normal to the bc plane": "over 50", "at 18° from c": "over 50"}, "hole_density_of_states_mass_mₑ": 16, "effective_density_of_valence_states_at_300_K_per_cm3": 1.6e+21, "distance_to_the_next_valence_band_of_its_spin_eV": 0.01}, "structure": {"cell": {"a": 14.426, "b": 7.973, "c": 6.192, "beta": 91.74}, "sites": [["Pb", "2a", 0, 0, 0], ["Pb", "4f", 0.25, 0.25, 0.5], ["V", "2d", 0, 0.5, 0.5], ["Br", "4i", 0.19, 0, 0.8273], ["Cl", "4i", 0.3546, 0, 0.2698], ["Cl", "8j", 0.0712, 0.2706, 0.2742]], "relaxed_in": "r²SCAN+U+rVV10 (U = 1 eV on V)", "starting_structure": "a calculated one from the Alexandria database"}, "ground_state": {"method": "r²SCAN+U+rVV10", "program": "dft", "energy_above_hull_meV_per_atom": 95, "magnetic_order": "antiferromagnetic"}, "notes_on_the_results": {"notes": ["Holes: 28.6 mₑ along b, 52 at 18° from the normal to the bc plane and 230 at 18° from c, with a harmonic mean of 51. Their density-of-states mass, with all bands and valleys, is 16.1 mₑ. At the edge's own wavevector, the next band of its spin lies 0.06 eV lower. Among the states within 0.1 eV of the edge, that vertical distance falls to about 0.01 eV.", "The magnetic cell is twice as large as the crystal's primitive cell. That folds the bands, so the next band can be the same one, brought from another wavevector."], "on_the_method": {"known_error": "We have no test on magnets or on bands as narrow as its holes', whose masses depend strongly on the functional and the U, and whose real carriers often hop as small polarons."}}, "run_times": {"this_property": ["r²SCAN+U+rVV10 single point with band energies, 5 runs (24 atoms, 72 k-points, spin-polarised): from 47 s (bands at 32 k-points) to 2.6 min (bands at 257 k-points) on 16 vCPUs (Intel Xeon), summing to 9.2 min.", "BoltzTraP2, band interpolation and Boltzmann transport (24 atoms, 10 bands, 465 irreducible k-points): 7 s on 4 vCPUs (AMD EPYC).", "Together these used 2.5 vCPU-hours."]}}